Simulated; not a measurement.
{"material": "Sr₅Ge₃ on β-Ga₂O₃(100)", "family": "contacts to zinc oxide and gallium oxide", "design": {"semiconductor": "beta-Ga2O3", "face": "(100)", "contact": "Sr5Ge3"}, "name": "Sr₅Ge₃ on β-Ga₂O₃(100)", "semiconductor": "beta-Ga2O3", "semiconductor_face": "(100)", "contact": "Sr5Ge3", "contact_structure": "relaxed from COD 8101451", "contact_space_group": "I4/mcm", "spin": "none, so any magnetic order is left out", "terminating_element": null, "segregated_element": null, "method": "Periodic cells of alternating semiconductor and contact, each with two interfaces and its own orientation of the contact, which takes the strain. The learned potential PET-MAD chose each cell's endings and arrangement. The DFT code then relaxed all but the semiconductor's middle in r²SCAN (PAW, 480 eV). A barrier joins r²SCAN's Fermi level to the bulk's HSE06 band edges through the electrostatic potential in that middle. It and the interface energy are means of the cell's two interfaces. The interface energy is against the bulk semiconductor and the strained contact, whose strain energy is the learned potential's, at the chemical potentials given, which are in the middle of any range that is left free, and against the pure element for any added atoms. That with no reservoir has each cell at the potentials that favour it least, of those that the two crystals allow. A relaxation has settled once its forces are under 0.12 eV/Å and the next step promises under 0.03 eV, or once they are under 0.35 eV/Å and two steps have gained under 0.03 eV.", "check_against_measurements": {"summary": "This method failed its comparison with measurements on such contacts. Against published electron barriers of 28 contacts on ZnO and β-Ga₂O₃, it was 0.57 eV off (root mean square), and 0.28 eV too low on average. The difference between two contacts was 0.75 eV off, which is worse than the 0.25 eV of predicting none, as it makes barriers vary with the metal far more than measured ones do. Compounds and interface energies are unchecked. That comparison came before the search was made to favour stoichiometric faces, and a rerun of most of its cases was still worse than predicting none. The calculated gaps of ZnO and β-Ga₂O₃ are only 2.50 and 4.19 eV, against a measured 3.35 (as quoted in Allen's thesis, University of Canterbury, 2008) and 4.88 (as quoted by Mock et al., Physical Review B 96, 245205, 2017), so hole barriers are probably too low. So these values are this method's, and aren't known to be a real contact's.", "properties": {}}, "notes": ["every interface is clean and at 0 K; the search lets the outer 3 to 4 Å of each crystal mix, which for a reactive metal can take up most or all of the contact, as that may be only 11 Å thick", "the search is short and can miss the lowest arrangement, and the barriers have no image lowering or band bending", "the k-mesh is shifted to leave out the zone's centre, so states at a band's very edge aren't sampled; a negative barrier means that the Fermi level lies in the band, and its size is rough", "in choosing the cells, any more or less O than a stoichiometric face has was priced at whichever end of the semiconductor's range of chemical potentials favours it least"], "caution": "Some of these results are doubtful; see the notes after them.", "electron_barrier_eV": -0.07, "hole_barrier_eV": 4.25, "hse06_band_gap_eV": 4.19, "interface_energy_J_per_m2": -2.36, "interface_energy_with_no_reservoir_J_per_m2": -0.61, "values_are": "means over the cells", "cells_without_a_result": 0, "barrier_standard_error_eV": 0.32, "barrier_standard_error_is": "from the difference between a cell's two interfaces", "chemical_potentials_against_the_elements_eV": {"Ga": -2.61, "O": -1.74, "Sr": -0.53, "Ge": -0.89}, "cells": [{"contact_face": "(001)", "contact_strains_percent": [5.4, 0.7], "area_angstrom2": 70.6, "formula": "Ga70Ge12O112Sr26", "electron_barrier_eV": -0.07, "hole_barrier_eV": 4.25, "interface_energy_J_per_m2": -2.36, "rough_electron_barriers_at_the_semiconductors_upper_and_lower_faces_from_the_field_in_its_middle_eV": [0.25, -0.39], "k_mesh": [4, 4, 1], "largest_force_eV_per_angstrom": 0.107, "relaxation_settled": true, "thickest_mixed_layer_angstrom": 3.7, "contact_atoms": 38, "contact_atoms_over_3.6_angstrom_from_the_semiconductors": 21, "structure_from_the_learned_potential": {"lattice_angstrom": [[6.077, 5.808, 0.0], [-6.077, 5.808, 0.0], [-0.506, 1.158, 45.46]], "species": ["Ge", "Ge", "O", "Ga", "Sr", "Sr", "O", "O", "O", "Sr", "O", "Sr", "O", "Ga", "Ga", "O", "Sr", "O", "O", "O", "O", "O", "O", "O", "Ga", "Ga", "O", "O", "Ga", "Ga", "Ga", "Ga", "Ga", "Ga", "O", "O", "O", "O", "O", "O", "O", "O", "Ga", "Ga", "Ga", "Ga", "Ga", "Ga", "O", "Ga", "Ga", "O", "O", "O", "O", "O", "O", "O", "O", "O", "O", "O", "O", "O", "O", "O", "Ga", "Ga", "Ga", "Ga", "Ga", "Ga", "Ga", "Ga", "O", "O", "O", "O", "O", "O", "O", "O", "Ga", "Ga", "Ga", "Ga", "Ga", "Ga", "Ga", "Ga", "O", "O", "O", "O", "O", "O", "O", "O", "O", "O", "O", "O", "O", "O", "O", "O", "Ga", "Ga", "Ga", "Ga", "Ga", "Ga", "Ga", "Ga", "O", "O", "O", "O", "O", "O", "O", "O", "Ga", "Ga", "Ga", "Ga", "Ga", "Ga", "Ga", "Ga", "O", "O", "O", "O", "O", "O", "O", "O", "O", "O", "O", "O", "O", "O", "O", "O", "Ga", "Ga", "Ga", "Ga", "Ga", "Ga", "Ga", "Ga", "O", "O", "O", "O", "O", "O", "O", "O", "Ga", "Ga", "Ga", "Ga", "O", "Ga", "Ga", "O", "O", "O", "Ga", "Ga", "O", "O", "O", "O", "O", "O", "Sr", "O", "O", "Ga", "Ga", "Sr", "O", "O", "Ga", "O", "O", "Sr", "Sr", "Sr", "Sr", "Sr", "Ge", "Ge", "Ge", "Ge", "Sr", "Sr", "Sr", "Sr", "Ge", "Ge", "Sr", "Sr", "Sr", "Sr", "Ge", "Ge", "Sr", "Ge", "Ge", "Sr", "Sr", "Sr", "Sr", "Sr"], "cartesian_positions_angstrom": [[0.531, 7.867, -17.574], [0.322, 2.107, -17.26], [1.202, 9.436, -16.659], [-3.88, 7.286, -15.823], [-0.838, 9.932, -15.376], [-2.812, 3.652, -15.581], [-2.761, 8.529, -14.945], [-3.478, 5.794, -14.703], [0.728, 6.177, -13.795], [-1.532, 6.858, -13.589], [4.714, 5.816, -13.819], [1.706, 4.108, -13.741], [3.032, 8.445, -13.404], [1.407, 7.649, -13.089], [-1.549, 1.606, -13.068], [0.082, 8.94, -13.005], [-5.133, 5.672, -12.944], [0.012, 2.573, -12.91], [-1.569, 7.418, -11.126], [1.558, 7.476, -11.137], [1.61, 4.202, -11.13], [-1.646, 1.574, -11.098], [-1.538, 4.248, -11.077], [1.632, 1.543, -11.029], [0.037, 2.946, -10.995], [-0.072, 8.852, -10.959], [-1.609, 10.025, -10.98], [-4.527, 4.317, -10.944], [-3.033, 3.054, -10.757], [-3.03, 8.693, -10.668], [1.531, 5.823, -10.132], [-1.495, 5.834, -10.074], [4.508, 5.81, -10.024], [-4.525, 5.874, -9.854], [0.037, 5.862, -9.1], [2.987, 5.872, -9.039], [0.009, 2.897, -9.037], [-0.05, 0.092, -9.021], [-0.012, 8.696, -9.006], [-2.955, 5.873, -8.976], [-3.034, 2.885, -8.908], [3.029, 2.884, -8.834], [-1.481, 2.922, -7.891], [1.488, 8.724, -7.89], [-1.48, 8.732, -7.844], [1.465, 2.931, -7.844], [0.008, 5.765, -7.051], [3.025, 5.754, -7.048], [-4.565, 4.559, -7.101], [6.062, 5.762, -7.026], [-3.013, 5.732, -7.022], [-1.484, 4.534, -7.048], [4.556, 4.556, -7.048], [1.501, 4.551, -7.033], [1.508, 7.154, -6.926], [4.558, 7.156, -6.927], [-4.575, 7.143, -6.926], [-1.489, 7.144, -6.911], [-3.04, 5.953, -5.089], [0.001, 0.149, -5.077], [0.002, 5.96, -5.076], [3.04, 5.958, -5.089], [-3.038, 8.578, -4.931], [0.0, 2.77, -4.931], [0.0, 8.578, -4.931], [3.038, 8.578, -4.931], [-1.519, 7.369, -4.864], [1.519, 1.561, -4.864], [1.519, 7.369, -4.864], [-1.519, 1.561, -4.864], [-3.038, 4.38, -4.054], [0.0, 10.188, -4.054], [0.0, 4.38, -4.054], [3.038, 4.38, -4.054], [-1.519, 4.423, -3.02], [-4.557, 4.423, -3.02], [1.519, 4.423, -3.02], [4.557, 4.423, -3.02], [-1.519, 7.234, -2.931], [-4.557, 7.234, -2.931], [1.519, 7.234, -2.931], [4.557, 7.234, -2.931], [0.0, 7.276, -1.897], [-3.038, 7.276, -1.897], [3.038, 7.276, -1.897], [0.0, 1.469, -1.897], [-1.519, 4.288, -1.087], [1.519, 10.096, -1.087], [1.519, 4.288, -1.087], [-1.519, 10.096, -1.087], [0.0, 3.079, -1.02], [-3.038, 3.079, -1.02], [3.038, 3.079, -1.02], [0.0, 8.886, -1.02], [0.0, 5.69, -0.913], [-3.038, 5.69, -0.913], [3.038, 5.69, -0.913], [0.0, 11.498, -0.913], [-1.519, 4.504, 0.913], [-4.557, 4.504, 0.913], [1.519, 4.504, 0.913], [4.557, 4.504, 0.913], [-1.519, 7.116, 1.02], [-4.557, 7.116, 1.02], [1.519, 7.116, 1.02], [4.557, 7.116, 1.02], [0.0, 5.907, 1.087], [-3.038, 5.907, 1.087], [3.038, 5.907, 1.087], [0.0, 0.099, 1.087], [-1.519, 2.918, 1.897], [1.519, 8.726, 1.897], [1.519, 2.918, 1.897], [-1.519, 8.726, 1.897], [0.0, 2.961, 2.931], [-3.038, 2.961, 2.931], [3.038, 2.961, 2.931], [0.0, 8.769, 2.931], [0.0, 5.772, 3.02], [-3.038, 5.772, 3.02], [3.038, 5.772, 3.02], [0.0, 11.58, 3.02], [1.519, 5.814, 4.054], [-1.519, 5.814, 4.054], [4.557, 5.814, 4.054], [-4.557, 5.814, 4.054], [0.0, 2.826, 4.864], [3.038, 8.634, 4.864], [-3.038, 8.634, 4.864], [0.0, 8.634, 4.864], [1.519, 1.616, 4.931], [-1.519, 1.616, 4.931], [-1.519, 7.424, 4.931], [1.519, 7.424, 4.931], [1.525, 4.24, 5.067], [-1.52, 4.24, 5.069], [-1.524, 10.048, 5.067], [1.521, 10.048, 5.068], [0.002, 3.048, 6.889], [-0.002, 8.855, 6.889], [-3.038, 3.054, 6.904], [3.039, 3.036, 6.92], [-0.01, 5.68, 7.028], [0.008, 11.488, 7.029], [-3.039, 5.668, 7.05], [3.038, 5.65, 7.062], [4.571, 4.458, 7.014], [1.503, 4.458, 7.015], [-4.561, 4.46, 7.027], [-1.518, 4.459, 7.028], [3.04, 7.284, 7.885], [-0.02, 7.294, 7.897], [0.024, 1.486, 7.897], [-3.036, 7.274, 7.924], [-1.506, 1.536, 8.94], [1.508, 7.34, 8.942], [-1.471, 10.073, 8.958], [1.468, 4.27, 8.958], [1.505, 10.133, 8.987], [-1.504, 4.327, 8.989], [1.522, 1.513, 9.01], [-1.518, 7.32, 9.012], [3.037, 4.231, 9.848], [-3.038, 4.298, 9.955], [0.006, 10.236, 10.005], [-0.006, 4.429, 10.01], [3.04, 5.882, 10.775], [4.506, 7.228, 10.864], [1.572, 7.227, 10.866], [-0.036, 0.18, 10.959], [0.035, 5.985, 10.973], [3.041, 8.585, 11.022], [-1.533, 7.226, 10.969], [-4.549, 7.225, 10.969], [-3.04, 5.9, 10.97], [-3.042, 8.64, 11.103], [0.039, 8.7, 11.138], [-0.03, 2.89, 11.14], [1.606, 7.151, 12.912], [4.48, 7.154, 12.915], [3.048, 4.958, 12.904], [-1.341, 7.19, 12.973], [1.328, 1.362, 12.988], [0.072, 8.594, 13.031], [-0.06, 2.772, 13.035], [-3.057, 5.303, 13.288], [-1.142, 9.642, 14.023], [-1.474, 3.654, 14.014], [3.048, 8.083, 13.991], [1.168, 3.813, 14.039], [1.495, 9.436, 14.03], [0.156, 5.877, 14.36], [5.882, 5.906, 14.452], [-3.017, 8.215, 14.712], [0.349, 9.108, 16.291], [-0.255, 3.332, 16.286], [3.091, 7.349, 16.48], [-4.291, 6.242, 16.946], [3.097, 4.926, 16.948], [-1.685, 6.265, 16.956], [-2.997, 8.402, 18.913], [-2.99, 4.072, 18.918], [0.762, 6.144, 18.89], [5.419, 6.141, 18.897], [0.135, 9.072, 20.758], [-0.022, 3.257, 20.767], [-0.792, 6.18, 22.413], [-5.169, 6.192, 22.415], [3.084, 8.267, 22.414], [3.074, 4.077, 22.428], [-2.953, 4.884, 24.657], [1.728, 6.14, 24.546], [0.015, 3.274, 24.548], [-2.979, 7.469, 24.599], [4.39, 6.165, 24.56], [0.058, 9.11, 24.498], [3.069, 8.202, 26.658], [3.011, 4.013, 26.667], [-5.281, 6.15, 26.792], [-0.707, 6.278, 26.821]]}, "structure_relaxed_in_r2scan": {"lattice_angstrom": [[6.077, 5.808, 0.0], [-6.077, 5.808, 0.0], [-0.556, 1.146, 45.375]], "species": ["Ge", "Ge", "O", "Ga", "Sr", "Sr", "O", "O", "O", "Sr", "O", "Sr", "O", "Ga", "Ga", "O", "Sr", "O", "O", "O", "O", "O", "O", "O", "Ga", "Ga", "O", "O", "Ga", "Ga", "Ga", "Ga", "Ga", "Ga", "O", "O", "O", "O", "O", "O", "O", "O", "Ga", "Ga", "Ga", "Ga", "Ga", "Ga", "O", "Ga", "Ga", "O", "O", "O", "O", "O", "O", "O", "O", "O", "O", "O", "O", "O", "O", "O", "Ga", "Ga", "Ga", "Ga", "Ga", "Ga", "Ga", "Ga", "O", "O", "O", "O", "O", "O", "O", "O", "Ga", "Ga", "Ga", "Ga", "Ga", "Ga", "Ga", "Ga", "O", "O", "O", "O", "O", "O", "O", "O", "O", "O", "O", "O", "O", "O", "O", "O", "Ga", "Ga", "Ga", "Ga", "Ga", "Ga", "Ga", "Ga", "O", "O", "O", "O", "O", "O", "O", "O", "Ga", "Ga", "Ga", "Ga", "Ga", "Ga", "Ga", "Ga", "O", "O", "O", "O", "O", "O", "O", "O", "O", "O", "O", "O", "O", "O", "O", "O", "Ga", "Ga", "Ga", "Ga", "Ga", "Ga", "Ga", "Ga", "O", "O", "O", "O", "O", "O", "O", "O", "Ga", "Ga", "Ga", "Ga", "O", "Ga", "Ga", "O", "O", "O", "Ga", "Ga", "O", "O", "O", "O", "O", "O", "Sr", "O", "O", "Ga", "Ga", "Sr", "O", "O", "Ga", "O", "O", "Sr", "Sr", "Sr", "Sr", "Sr", "Ge", "Ge", "Ge", "Ge", "Sr", "Sr", "Sr", "Sr", "Ge", "Ge", "Sr", "Sr", "Sr", "Sr", "Ge", "Ge", "Sr", "Ge", "Ge", "Sr", "Sr", "Sr", "Sr", "Sr"], "cartesian_positions_angstrom": [[0.684, 7.837, -17.458], [0.453, 2.166, -17.266], [1.054, 9.559, -16.638], [-3.783, 7.181, -15.865], [-0.908, 9.837, -15.263], [-2.9, 3.551, -15.684], [-2.803, 8.443, -14.84], [-3.433, 5.7, -14.73], [0.676, 6.125, -13.704], [-1.577, 6.791, -13.529], [4.817, 5.828, -13.816], [1.411, 4.015, -14.203], [3.022, 8.398, -13.437], [1.412, 7.596, -13.076], [-1.548, 1.597, -13.068], [0.106, 8.917, -12.989], [-5.085, 5.655, -12.985], [-0.019, 2.604, -12.91], [-1.56, 7.433, -11.082], [1.563, 7.479, -11.11], [1.6, 4.21, -11.093], [-1.644, 1.585, -11.086], [-1.542, 4.258, -11.032], [1.617, 1.557, -11.02], [0.056, 2.989, -11.028], [-0.066, 8.858, -10.978], [-1.582, 10.037, -10.937], [-4.526, 4.323, -10.925], [-3.031, 3.052, -10.748], [-3.036, 8.73, -10.703], [1.529, 5.826, -10.126], [-1.492, 5.852, -10.049], [4.517, 5.831, -10.02], [-4.531, 5.893, -9.871], [0.04, 5.871, -9.044], [2.995, 5.879, -9.006], [0.006, 2.904, -9.01], [-0.043, 0.093, -8.976], [-0.005, 8.708, -8.975], [-2.97, 5.87, -8.944], [-3.031, 2.898, -8.882], [3.032, 2.89, -8.836], [-1.477, 2.928, -7.887], [1.492, 8.73, -7.883], [-1.486, 8.734, -7.857], [1.473, 2.933, -7.86], [0.012, 5.758, -7.059], [3.027, 5.746, -7.054], [-4.566, 4.547, -7.022], [6.062, 5.755, -7.026], [-3.017, 5.729, -7.022], [-1.487, 4.53, -6.99], [4.554, 4.542, -6.991], [1.508, 4.538, -6.983], [1.513, 7.155, -6.883], [4.554, 7.159, -6.884], [-4.572, 7.149, -6.881], [-1.494, 7.147, -6.873], [-3.039, 5.962, -5.051], [0.001, 0.157, -5.039], [0.002, 5.968, -5.041], [3.038, 5.966, -5.051], [-3.038, 8.578, -4.931], [0.0, 2.77, -4.931], [0.0, 8.578, -4.931], [3.038, 8.578, -4.931], [-1.519, 7.369, -4.864], [1.519, 1.561, -4.864], [1.519, 7.369, -4.864], [-1.519, 1.561, -4.864], [-3.038, 4.38, -4.054], [0.0, 10.188, -4.054], [0.0, 4.38, -4.054], [3.038, 4.38, -4.054], [-1.519, 4.423, -3.02], [-4.557, 4.423, -3.02], [1.519, 4.423, -3.02], [4.557, 4.423, -3.02], [-1.519, 7.234, -2.931], [-4.557, 7.234, -2.931], [1.519, 7.234, -2.931], [4.557, 7.234, -2.931], [0.0, 7.276, -1.897], [-3.038, 7.276, -1.897], [3.038, 7.276, -1.897], [0.0, 1.469, -1.897], [-1.519, 4.288, -1.087], [1.519, 10.096, -1.087], [1.519, 4.288, -1.087], [-1.519, 10.096, -1.087], [0.0, 3.079, -1.02], [-3.038, 3.079, -1.02], [3.038, 3.079, -1.02], [0.0, 8.886, -1.02], [0.0, 5.69, -0.913], [-3.038, 5.69, -0.913], [3.038, 5.69, -0.913], [0.0, 11.498, -0.913], [-1.519, 4.504, 0.913], [-4.557, 4.504, 0.913], [1.519, 4.504, 0.913], [4.557, 4.504, 0.913], [-1.519, 7.116, 1.02], [-4.557, 7.116, 1.02], [1.519, 7.116, 1.02], [4.557, 7.116, 1.02], [0.0, 5.907, 1.087], [-3.038, 5.907, 1.087], [3.038, 5.907, 1.087], [0.0, 0.099, 1.087], [-1.519, 2.918, 1.897], [1.519, 8.726, 1.897], [1.519, 2.918, 1.897], [-1.519, 8.726, 1.897], [0.0, 2.961, 2.931], [-3.038, 2.961, 2.931], [3.038, 2.961, 2.931], [0.0, 8.769, 2.931], [0.0, 5.772, 3.02], [-3.038, 5.772, 3.02], [3.038, 5.772, 3.02], [0.0, 11.58, 3.02], [1.519, 5.814, 4.054], [-1.519, 5.814, 4.054], [4.557, 5.814, 4.054], [-4.557, 5.814, 4.054], [0.0, 2.826, 4.864], [3.038, 8.634, 4.864], [-3.038, 8.634, 4.864], [0.0, 8.634, 4.864], [1.519, 1.616, 4.931], [-1.519, 1.616, 4.931], [-1.519, 7.424, 4.931], [1.519, 7.424, 4.931], [1.523, 4.233, 5.04], [-1.519, 4.232, 5.042], [-1.523, 10.041, 5.04], [1.519, 10.04, 5.041], [0.002, 3.042, 6.864], [-0.002, 8.848, 6.864], [-3.039, 3.05, 6.873], [3.038, 3.034, 6.884], [-0.013, 5.683, 6.987], [0.012, 11.491, 6.988], [-3.038, 5.679, 7.002], [3.038, 5.662, 7.011], [4.572, 4.462, 7.016], [1.505, 4.462, 7.016], [-4.556, 4.46, 7.033], [-1.521, 4.459, 7.033], [3.039, 7.281, 7.894], [-0.028, 7.284, 7.907], [0.029, 1.477, 7.907], [-3.038, 7.272, 7.928], [-1.504, 1.53, 8.915], [1.505, 7.335, 8.916], [-1.478, 10.08, 8.929], [1.476, 4.274, 8.929], [1.517, 10.148, 8.962], [-1.517, 4.341, 8.963], [1.528, 1.505, 8.992], [-1.526, 7.311, 8.993], [3.038, 4.223, 9.853], [-3.038, 4.314, 9.976], [0.008, 10.23, 9.987], [-0.008, 4.422, 9.989], [3.039, 5.874, 10.746], [4.509, 7.232, 10.877], [1.569, 7.231, 10.877], [-0.029, 0.196, 10.888], [0.026, 6.001, 10.898], [3.04, 8.561, 10.943], [-1.533, 7.217, 11.006], [-4.547, 7.215, 11.006], [-3.04, 5.887, 11.006], [-3.04, 8.616, 11.065], [0.036, 8.714, 11.11], [-0.028, 2.906, 11.111], [1.592, 7.168, 12.853], [4.49, 7.172, 12.856], [3.043, 5.003, 12.922], [-1.307, 7.197, 12.96], [1.301, 1.376, 12.963], [0.079, 8.624, 13.03], [-0.061, 2.808, 13.033], [-3.054, 5.366, 13.44], [-1.148, 9.686, 13.961], [-1.473, 3.657, 14.011], [3.053, 8.089, 14.06], [1.175, 3.852, 13.988], [1.497, 9.437, 14.03], [0.22, 5.925, 14.44], [5.821, 5.95, 14.508], [-3.01, 8.297, 14.807], [0.357, 9.129, 16.364], [-0.258, 3.341, 16.36], [3.088, 7.342, 16.505], [-4.282, 6.244, 16.912], [3.09, 4.892, 17.0], [-1.703, 6.257, 16.93], [-2.993, 8.386, 18.926], [-2.993, 4.064, 18.922], [0.794, 6.133, 18.877], [5.384, 6.122, 18.883], [0.189, 9.073, 20.708], [-0.072, 3.253, 20.717], [-0.787, 6.181, 22.364], [-5.194, 6.211, 22.371], [3.094, 8.246, 22.406], [3.052, 4.077, 22.375], [-2.949, 4.892, 24.714], [1.715, 6.125, 24.489], [0.015, 3.294, 24.522], [-2.982, 7.459, 24.438], [4.411, 6.129, 24.506], [0.068, 9.091, 24.427], [3.088, 8.159, 26.582], [3.057, 3.968, 26.583], [-5.313, 6.174, 26.727], [-0.677, 6.274, 26.79]]}}], "notes_on_the_results": {"notes": ["in cell 1 one or more of the contact's atoms have at least four O neighbours, as in their oxide, which the mixed layer's thickness can miss; the barrier is that of this reacted interface", "in cell 1 the two interfaces together hold much more O than the semiconductor's formula gives, as the search could add and remove atoms; a real contact with less O to draw on could have another barrier", "at electron barriers under 0.31 eV the Fermi level is inside r²SCAN's own conduction band, whose electrons may hold the barrier up", "in its cell the two crystals have mixed, so the interface isn't abrupt: the barrier there is that of the mixed layer found, and not of the contact's own crystal and face, and the interface energy includes the heat of that reaction, as far as this thin cell and short search let it go", "the search could add or remove atoms at the chemical potentials given, as if from a reservoir, and the interface energy includes what that gained; had the two crystals been their only source, with pure elements left over, the same cells would give −0.61 J/m², or less if those elements reacted in turn", "the valence edge is the highest level on the k-mesh, without spin–orbit coupling, so the gap and the hole barrier may be a little over this method's converged values"]}, "run_times": ["structure search with the learned potential PET-MAD (220 atoms): 626 s on 16 vCPUs (Intel Xeon).", "r²SCAN relaxation (220 atoms): 343 s on 16 vCPUs (AMD EPYC).", "r²SCAN single point (220 atoms): 1,093 s on 60 vCPUs (Intel Xeon)."]}